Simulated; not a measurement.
{"formula": "LuBiO3", "space_group": "C2/c", "property": "effective masses", "method": {"name": "r²SCAN without spin–orbit coupling or phonons, as the bare bands' conductivity masses, averaged over each edge's carriers at 300 K", "program": "The DFT code and BoltzTraP2 26.3.1"}, "notes": ["A carrier's mass is the harmonic mean over directions.", "The distance to the next band is the least at one k-point, among the states within 0.1 eV of the edge.", "Spin–orbit coupling on its heavy atoms can change the masses markedly.", "r²SCAN puts lutetium's filled 4f level too high, so it may form the valence top here or mix into it, where a real crystal's doesn't.", "Coordinates of k are in the reciprocal axes of the conventional cell.", "The remaining notes are on the crystal's structure and ground state.", "With spin–orbit coupling a gap in r²SCAN is usually too narrow, so it needn't be nearer the real one than the gap without."], "caution": "Some of these results are doubtful; see the notes after them.", "values": {"electron_mass_mₑ": 0.64, "electron_masses_by_direction_mₑ": {"at 8° from [10−1]": 0.45, "along b": 0.71, "at 7° from [101]": 0.93}, "electron_density_of_states_mass_mₑ": 0.65, "effective_density_of_conduction_states_at_300_K_per_cm3": 1.3e+19, "conduction_bottom_at": "zone-boundary point k = (1, 0, 0)", "distance_to_the_next_conduction_band_eV": 0.57, "hole_mass_mₑ": 5.1, "hole_masses_by_direction_mₑ": {"at 14° from the normal to the bc plane": 3.0, "at 14° from c": 6.5, "along b": 9.7}, "hole_density_of_states_mass_mₑ": 14, "effective_density_of_valence_states_at_300_K_per_cm3": 1.4e+21, "valence_top_at": "near k = (0.65, 0.14, −0.44)", "distance_to_the_next_valence_band_eV": 0.0}, "structure": {"cell": {"a": 10.25, "b": 6.096, "c": 10.459, "beta": 108.45}, "sites": [["Lu", "4c", 0.25, 0.25, 0], ["Lu", "4e", 0, 0.2497, 0.25], ["Bi", "8f", 0.1362, 0.1689, 0.6347], ["O", "8f", 0.0774, 0.1713, 0.0792], ["O", "8f", 0.1489, 0.0356, 0.8274], ["O", "8f", 0.1673, 0.4593, 0.368]], "relaxed_in": "r²SCAN", "starting_structure": "a calculated one from the Alexandria database"}, "ground_state": {"method": "r²SCAN", "program": "dft", "energy_above_hull_meV_per_atom": 31, "magnetic_order": "none"}, "notes_on_the_results": {"notes": ["HSE06 puts the valence top at zone-boundary point k = (0.5, 0.5, −0.5), so the holes' masses may differ from these.", "The remaining notes are on the crystal's structure and ground state.", "The crystal's relaxation began in space group Cc with 20 atoms in the primitive cell, and ended within 0.03 Å of the higher symmetry of space group C2/c.", "Without spin–orbit coupling, a wide gap in r²SCAN of an oxide of Bi is typically within about 10% of the measured edge of absorption."], "on_the_method": {"known_error": "We have no test on bands as narrow as its holes', whose masses depend strongly on the functional, and whose real carriers often hop as small polarons."}}, "run_times": {"this_property": ["r²SCAN single point with band energies, 5 runs (20 atoms, 32 k-points): from 20 s (bands at 60 k-points) to 92 s (bands at 320 k-points) on 16 vCPUs (AMD EPYC), summing to 4.7 min.", "r²SCAN single point with band energies, 2 runs (20 atoms, 32 k-points): 24 s (bands at 1 k-point) and 29 s (bands at 7 k-points) on 4 vCPUs (AMD EPYC).", "BoltzTraP2, band interpolation and Boltzmann transport (20 atoms, 9 bands, 578 irreducible k-points): 31 s on 4 vCPUs (Intel Xeon).", "Together these used 81 vCPU-minutes."]}}